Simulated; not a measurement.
{"property": "capture of carriers at a defect's level", "host": "In₀.₅Ga₀.₅As, with In and Ga in alternate (001) planes (the real alloy is mostly random)", "formula": "InGaAs2", "space_group": "P-4m2", "defect": "As on a site of Ga", "symbol": "As_Ga", "level": "(+1/0)", "series": ["Capture at the levels of As_Ga in In₀.₅Ga₀.₅As, with In and Ga in alternate (001) planes (the real alloy is mostly random)", "Capture at the (+1/0) level of As_Ga in In₀.₅Ga₀.₅As, with In and Ga in alternate (001) planes (the real alloy is mostly random), alone and with a neighbouring defect", "Capture at the (+1/0) level of defects on a site of Ga in In₀.₅Ga₀.₅As, with In and Ga in alternate (001) planes (the real alloy is mostly random)", "Capture at the (+1/0) level of As on a cation's site, in several hosts"], "method": "Every value is calculated by DFT, and not measured, in our plane-wave PAW DFT code. Each is under its method's name: the screened hybrid HSE06; DD-r²SCAN, which is r²SCAN with a share of 1/ε∞ = 0.086 of unscreened exact exchange; the middle-range hybrid HISS; or plain r²SCAN, whose gap is too narrow. The cell has 216 sites, on r²SCAN's lattice, with one mean-value k-point and smooth cutoffs centred on 300 eV (HSE06 and HISS) and 360 eV (DD-r²SCAN and r²SCAN). The defect's runs and the band edges take large frozen cores for As. Each charge's start came from a search of many sites, shapes and spins in r²SCAN and HSE06. HSE06 relaxed those starts. To find two states that a downhill path joins, one charge's structure is then given the other charge and relaxed. Each method relaxed both states at those spins, and followed each along the line through the minima, with closed shells kept unpolarised. Lower electronic states were searched for at both minima's structures, and not at the other points. The points take a looser SCF tolerance than the default, which moved a test's energy by under 0.2 meV. Where the carrier leaves its orbital on the defect, the difference of the two curves is extended as a straight line. Levels have Kumagai and Oba's correction (Phys. Rev. B 89, 195205), and count from that method's own band edges. The ions beyond the cell are added, as a second vibration that a point charge displaces, to the relaxation energies, Huang–Rhys factors, light, barriers and cross-sections. Cross-sections follow Alkauskas, Yan and Van de Walle (Phys. Rev. B 90, 075202), on each method's anharmonic curves. All take HSE06's electron–phonon coupling with the bands within 26 meV of the edge, uncorrected for the cell's charge, and a point charge's Sommerfeld factor at HSE06's harmonic mean mass. That analysis is by our own code. There is no spin–orbit coupling, dispersion term, vibrational entropy or narrowing of the gap by vibrations.", "lab_check": {"result": "This kind missed most of the marks that were set before it was compared with measurements. Only its levels passed. The figures are HSE06's, mostly for Si, Ge and GaN, and no gate oxide or silicon nitride was checked.", "levels": "Passed in HSE06 and DD-r²SCAN, and missed in the other two. 55 of 57 were found, and missed by 0.13 eV on average (10% of the gap), and by up to 0.67. DD-r²SCAN's missed by 0.13, HISS's by 0.18 and r²SCAN's by 0.28. Differences within a host missed by 0.14 eV, which is 90% of their mean size, though those over 0.2 eV had the right sign in 93% of pairs. The only three in oxides (Ga₂O₃ and ZnO) were all about 0.4 eV too shallow (34 to 71% of their depth). HSE06's gaps of GaN and AlN are 8% too narrow, and the other hybrids' 5 to 16% too wide. Oxides' gaps may be further off.", "relaxation_energies": "Missed. 20 were too large by 0.17 eV on average (53% of the measured mean), as an offset and not a factor, and the other hybrids' were larger still. In GaN about 0.07 eV of that comes from how the measured ones are defined. Changes within a host were good to 28%, and those over 0.1 eV had the right sign in 96% of pairs. Ten phonon energies were 37% too low, largely as they leave out the ions beyond the cell.", "light": "Missed. All 16 energies were too low, by 0.45 eV on average (17%; DD-r²SCAN's missed by 12% and HISS's by 11%) and by up to 1.3 in ZnO, though changes over 0.2 eV within a host all had the right sign. Ten widths in GaN were within 11% on average, but their order was unreliable.", "cross_sections": "Missed badly. 30 of 44 got a value. The 16 that release under three times their relaxation energy were off by a median factor of 10, and by up to 10⁵. The other 14 were off by a median factor of about 6,000, and by up to 10¹⁰ or more, nearly all too low, as were all 7 at attractive centres.", "barriers": "Missed. The cross-sections' own had a value for only 11, which missed by 0.02 eV on average, or as much as their size. Of the 16 classical barriers on the curves, 8 were under 0.1 eV, and the rest were 0.12 to 2.3 eV. So a high barrier or a small cross-section here doesn't show that the real capture is slow."}, "known_error": "A random sample, of 69 levels of 25 defects, was repeated in HSE06 in a cell about twice as large, at one k-point. In gaps over 2 eV the levels moved by 0.3% of the gap on average, the relaxation energies by 1.5% of their mean and the barriers by 5% of theirs. In narrower gaps those were 1.3%, 7% and 27%, the last mostly in a few cases. Cross-sections typically moved under twofold, but at worst by over 10⁵ (in Ge). By the later, fuller set of those repeats, about one in nine distances between the minima, and one in seven Huang–Rhys factors, moved by 10% or more. Searching 26 crossings in all coordinates changed their barriers by about 20% of their mean, and lowered 5 by over 0.1 eV. In a small cell, VASP's HSE06 repeated 172 sums of the two relaxation energies to 0.3% of their mean in the wider gaps, and to 0.5% in the narrower. In one more it ended in another electronic state, and was 55% higher. A barrier that rests on an extended curve is rough. Searching 47 defects again, with three times the random moves, found a state that was over 0.1 eV lower at 5 of their 154 stable charges (3%), all in oxides.", "definitions": "Q is the mass-weighted distance along the straight line from the higher charge's minimum (x = 0) to the lower's (x = 1). A charge's relaxation energy is its energy at the other's structure above its own minimum. Its phonon energy is from the cell's curvature along Q about that minimum, and its Huang–Rhys factor counts the phonons in its relaxation. A barrier on the curves is the least classical energy at which the two states meet, with the carrier at its band's edge. Tunnelling or a crossing off the line can make a real activation energy far lower, and a repulsive centre's field adds to it. Marcus's is (released − λ)²/4λ, for the mean relaxation energy λ, where the two are within twofold. A capture is inverted if it releases more than the final charge's relaxation energy. Light's energies are vertical ones, between the level and that band's edge. They're given where they lie in the gap and both charges keep the carrier on the defect, and don't show that it glows. A width is at half height, for a Gaussian. It takes one vibration along the line for all those in the cell, and so is narrower than they would give wherever soft and stiff ones both take part. A cross-section is for direct capture by many phonons alone, into one final structure, and is the coefficient over √(3kT/m), with the density-of-states mass. It leaves out capture through excited or hydrogen-like states, other vibrations, Auger capture and light, so a real one can be far larger. The carrier is taken to be in its band, though many oxides trap holes by themselves. A host's atom between the sites, with an empty site beside it, has sometimes just swung aside by about 1 Å, with its bonds whole. A small v is a vacancy.", "notes_with_values_in_HSE06_unless_they_name_another_method": ["Some of these results are doubtful; see the notes after them."], "band_gap_eV": {"HSE06": 0.63, "DD-r²SCAN": 0.65, "HISS": 0.95, "r²SCAN": 0.3}, "level_above_valence_band_eV": {"HSE06": 0.56, "DD-r²SCAN": 0.54, "HISS": 0.75, "r²SCAN": 0.32}, "distance_between_the_minima_u½Å": {"HSE06": 2.16, "DD-r²SCAN": 2.11, "HISS": 2.12, "r²SCAN": 2.06}, "longest_move_of_an_atom_Å": {"HSE06": 0.09, "DD-r²SCAN": 0.09, "HISS": 0.09, "r²SCAN": 0.09}, "part_of_each_relaxation_energy_from_ions_beyond_the_cell_eV": 0.02, "states": [{"charge": 1, "net_spin_μB": 1, "structure_in_HSE06": "One As lies on a 4-fold site of Ga, with 4 As at 2.54 to 2.57 Å.", "relaxation_energy_eV": {"HSE06": 0.13, "DD-r²SCAN": 0.12, "HISS": 0.13, "r²SCAN": 0.11}, "phonon_energy_meV": {"HSE06": 14, "DD-r²SCAN": 14, "HISS": 15, "r²SCAN": 14}, "Huang_Rhys_factor": {"HSE06": 8.4, "DD-r²SCAN": 8.1, "HISS": 8.5, "r²SCAN": 7.5}}, {"charge": 0, "net_spin_μB": 0, "structure_in_HSE06": "One As lies on a 4-fold site of Ga, with 4 As at 2.58 to 2.63 Å.", "relaxation_energy_eV": {"HSE06": 0.12, "DD-r²SCAN": 0.12, "HISS": 0.14, "r²SCAN": 0.11}, "phonon_energy_meV": {"HSE06": 14, "DD-r²SCAN": 14, "HISS": 15, "r²SCAN": 14}, "Huang_Rhys_factor": {"HSE06": 8.2, "DD-r²SCAN": 7.8, "HISS": 8.5, "r²SCAN": 7.3}}], "electron_capture": {"reaction": "As_Ga(+1) + e⁻ → As_Ga(0)", "centre": "attractive", "energy_released_eV": {"HSE06": 0.06, "DD-r²SCAN": 0.11, "HISS": 0.2, "r²SCAN": -0.02}, "barrier_on_the_curves_eV": {"HSE06": 0.01, "DD-r²SCAN": 0.0, "HISS": 0.01, "r²SCAN": 0.04}, "Marcus's_barrier_eV": {"HSE06": 0.01, "DD-r²SCAN": 0.0, "HISS": 0.01, "r²SCAN": 0.04}, "emitted_light_eV": {"HISS": 0.06}, "absorbed_light_that_frees_the_carrier_eV": {"HSE06": 0.19, "DD-r²SCAN": 0.24, "HISS": 0.33, "r²SCAN": 0.09}, "direct_multiphonon_cross_section_at_300_K_cm²": {"HSE06": 5e-14, "DD-r²SCAN": 1e-13, "HISS": 1.2e-13, "r²SCAN": 3.9e-15}, "its_range_among_the_hybrids_in_decades": 0.4, "in_HSE06": {"coupling_eV_per_u½Å": 0.046, "coupling_taken_at": "As_Ga(0)", "Sommerfeld_factor_at_300_K": 2.6, "coefficient_at_300_K_cm³_per_s": 3e-06, "cross_section_cm²": {"150 K": 1e-13, "450 K": 3.2e-14}, "its_activation_energy_near_300_K_eV": -0.03}}, "hole_capture": {"reaction": "As_Ga(0) + h⁺ → As_Ga(+1)", "centre": "neutral", "energy_released_eV": {"HSE06": 0.56, "DD-r²SCAN": 0.54, "HISS": 0.75, "r²SCAN": 0.32}, "barrier_on_the_curves_eV": {"HSE06": 0.42, "DD-r²SCAN": 0.4, "HISS": 0.81, "r²SCAN": 0.11}, "Marcus's_barrier_eV": {"HSE06": 0.39, "DD-r²SCAN": 0.36, "HISS": 0.69, "r²SCAN": 0.1}, "emitted_light_eV": {"HSE06": 0.44, "DD-r²SCAN": 0.42, "HISS": 0.61, "r²SCAN": 0.21}, "its_width_at_0_K_eV": {"HSE06": 0.11, "DD-r²SCAN": 0.11, "HISS": 0.11, "r²SCAN": 0.1}, "absorbed_light_that_frees_the_carrier_eV": {"HISS": 0.88}, "doubts_on_the_cross_section": "In HSE06 the capture releases over three times its relaxation energy, where one vibration gives far too little, and other routes usually take over. The coupling along the line is very weak, as it is where symmetry forbids it, so other vibrations, or a band just past the edge, may carry the capture.", "direct_multiphonon_cross_section_at_300_K_cm²": {"HSE06": 9.2e-22, "DD-r²SCAN": 1.8e-21, "HISS": "under 1e-24", "r²SCAN": 4.7e-18}, "in_HSE06": {"coupling_eV_per_u½Å": 0.0009, "coupling_taken_at": "As_Ga(+1)", "Sommerfeld_factor_at_300_K": 1.0, "coefficient_at_300_K_cm³_per_s": 1.6e-14, "cross_section_cm²": {"150 K": 5.5e-24, "450 K": 1.8e-20}, "its_activation_energy_near_300_K_eV": 0.2}}, "agreement_between_methods": {"the_level_lies": {"in the gap's upper half": "HSE06, DD-r²SCAN and HISS", "outside the gap": "r²SCAN"}, "the_lower_barrier_on_the_curves_is": {"the electron's": "HSE06, DD-r²SCAN, HISS and r²SCAN"}, "the_electron's_capture_is": {"not inverted": "HSE06, DD-r²SCAN and r²SCAN", "inverted": "HISS"}, "the_hole's_capture_is": {"inverted": "HSE06, DD-r²SCAN, HISS and r²SCAN"}, "range_of_λ_among_the_hybrids_as_percent_of_its_mean": 11}, "atoms_in_HSE06": {"orbital_that_takes_the_carrier": "By Löwdin's projections at x = 0.5 and one k-point, which can make like atoms differ, it has 15% on As5 (mostly p), 15% on As4 (mostly p), 13% on As1 (mostly s), 11% on As3 (mostly p) and 9% on As2 (mostly p), and 9% on the half of the atoms that is furthest from the defect.", "bonds_and_near_distances_that_change_most_Å_from_+1_to_0": ["As4–As1 2.568 → 2.630", "As5–As1 2.570 → 2.630", "Ga2–As4 2.505 → 2.450", "As5–Ga1 2.504 → 2.450", "As3–As1 2.554 → 2.597", "As4–In1 2.640 → 2.608"], "columns": "atom | place at x = 0, in Å from the defect's middle | move to x = 1, in Å | moments at x = 0 and 1, in μB | Bader charges likewise", "nearest_atoms": ["As1 | 0.00 0.00 0.00 | 0.00 -0.01 -0.03 | 0.06 0.00 | 0.18 0.28", "As2 | 0.00 2.12 1.41 | 0.00 0.01 0.00 | 0.11 0.00 | -0.61 -0.67", "As3 | 0.00 -2.12 1.43 | 0.00 -0.03 0.02 | 0.13 0.00 | -0.61 -0.68", "As4 | 2.16 0.01 -1.38 | 0.09 0.01 0.00 | 0.16 0.00 | -0.62 -0.71", "As5 | -2.16 0.01 -1.39 | -0.09 0.01 0.00 | 0.16 0.00 | -0.62 -0.71", "In1 | 2.08 2.12 -2.97 | 0.03 -0.02 0.01 | 0.01 0.00 | 0.83 0.83", "Ga1 | -4.22 0.00 0.05 | -0.05 0.00 -0.03 | 0.02 0.00 | 0.82 0.82", "Ga2 | 4.22 0.00 0.05 | 0.05 0.00 -0.04 | 0.02 0.00 | 0.82 0.82"]}, "curves_in_HSE06": {"columns": "x | Q in u½Å | the cell's energy in eV above its own minimum, of As_Ga(+1) | of As_Ga(0). Brackets mark a point that the curve leaves out, as one charge's electrons are changing their state there or before it, and a dash one that wasn't obtained.", "points": ["-5.01 | -10.81 | 2.584 | (3.279)", "-3.67 | -7.92 | 1.399 | (2.069)", "-2.39 | -5.17 | 0.598 | 1.142", "-1.15 | -2.48 | 0.138 | 0.475", "0.00 | 0.00 | 0.000 | 0.107", "0.25 | 0.54 | 0.007 | 0.060", "0.50 | 1.08 | 0.027 | 0.027", "0.75 | 1.62 | 0.060 | 0.007", "1.00 | 2.16 | 0.107 | 0.000", "2.14 | 4.61 | 0.495 | 0.145", "3.30 | 7.12 | 1.192 | 0.609", "4.45 | 9.62 | (2.131) | 1.408", "5.65 | 12.19 | – | 2.609"]}, "host_crystal": {"primitive_cell_Å": ["4.1530 0.0000 0.0000", "0.0000 4.1530 0.0000", "0.0000 0.0000 5.9224"], "supercell_matrix": [[3, -3, 0], [3, 3, 0], [0, 0, 3]], "nearest_image_Å": 17.6, "means_over_directions_in_HSE06": {"optical_permittivity": 11.64, "static_permittivity": 14.2, "mean_longitudinal_optical_phonon_meV": 32}, "masses_of_one_band_and_valley_in_HSE06": {"electron": {"density_of_states": 0.037, "harmonic_mean": 0.037}, "hole": {"density_of_states": 0.45, "harmonic_mean": 0.088}}}, "notes_on_the_results": {"notes_with_values_in_HSE06_unless_they_name_another_method": ["In r²SCAN the level lies outside the gap, so one of the two charges would give up its carrier to a band.", "In this host bonds that should be equal can come out slightly unequal. "]}, "run_times": ["HSE06 relaxation and search for lower electronic states in our DFT code, 3 runs (216 atoms): 28 to 33 s each on one H100.", "HSE06 in our DFT code: both charges' relaxations, the points of both curves, and the searches for lower electronic states (216 atoms): 304 s on one H100.", "HSE06 relaxation of the perfect supercell, and band edges in the primitive cell, in our DFT code (216 atoms): 19 s on one H200.", "HSE06 electron–phonon couplings with the band edges in our DFT code (216 atoms): 198 s on one H100.", "DD-r²SCAN in our DFT code: both charges' relaxations, the points of both curves, and the searches for lower electronic states (216 atoms): 355 s on one H100.", "DD-r²SCAN relaxation of the perfect supercell, and band edges in the primitive cell, in our DFT code (216 atoms): 24 s on one H200.", "HISS in our DFT code: both charges' relaxations, the points of both curves, and the searches for lower electronic states (216 atoms): 321 s on one H100.", "HISS relaxation of the perfect supercell, and band edges in the primitive cell, in our DFT code (216 atoms): 28 s on one H200.", "r²SCAN in our DFT code: both charges' relaxations, the points of both curves, and the searches for lower electronic states (216 atoms): 2,125 s on 32 vCPUs (AMD EPYC 9755).", "r²SCAN relaxation of the perfect supercell, and band edges in the primitive cell, in our DFT code (216 atoms): 65 s on 32 vCPUs (AMD EPYC)."]}